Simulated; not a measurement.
{"formula": "Sr3GaAlGe2", "space_group": "Imm2", "property": "Bader charges", "method": {"name": "r²SCAN, with Bader's analysis of the density", "program": "our DFT code", "known_error": "In our tests on over 100 crystals, our DFT code's and VASP's mean charges of an element differed by 0.01 e in the median, and by about 0.3 e at most, in perchlorates, where our DFT code's match a calculation with all the electrons."}, "notes": ["Sites are numbered by element in the order of the structure's list, and are given only where an element's atoms differ by 0.05 e or more.", "A Bader charge is not an oxidation state: in a salt it's usually smaller, and in an alloy it also counts how the atoms share the space.", "Our own script averages the atoms' charges, and gives any maximum of the density on a bond between two like atoms of a non-metal or metalloid to those atoms.", "Electrons between the atoms, as in an electride, count as an atom's unless the density has a maximum there."], "structure": {"cell": {"a": 4.222, "b": 4.835, "c": 19.098}, "sites": [["Sr", "2a", 0, 0, 0], ["Sr", "2a", 0, 0, 0.3667], ["Sr", "2b", 0, 0.5, 0.6798], ["Ga", "2b", 0, 0.5, 0.1176], ["Al", "2b", 0, 0.5, 0.2474], ["Ge", "2a", 0, 0, 0.5421], ["Ge", "2a", 0, 0, 0.8218]], "relaxed_in": "r²SCAN", "starting_structure": "a calculated one from the Open Quantum Materials Database"}, "values": {"mean_charges_e": {"Sr": 1.33, "Ga": -1.04, "Al": 0.83, "Ge": -1.89}, "charges_of_unlike_sites_e": {"Ge1": -1.48, "Ge2": -2.3}, "mean_basin_volumes_Å3": {"Sr": 21.7, "Ga": 29.2, "Al": 17.9, "Ge": 41.4}}, "ground_state": {"method": "r²SCAN", "program": "our DFT code", "energy_above_hull_meV_per_atom": 0, "magnetic_order": "none"}, "run_times": {"this_property": ["Our DFT code, r²SCAN single point with Bader charges (7 atoms, 480 k-points): 28 s on 4 vCPUs (AMD EPYC)."]}}